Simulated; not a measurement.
{"material": "KNbO₃/KTa₀.₂₅Nb₀.₇₅O₃ on KNbO₃(001)", "family": "junctions of perovskite oxides", "design": {"substrate": "KNbO3", "face": "001", "first": "KNbO3", "second": "KTa0.25Nb0.75O3"}, "junction": "KNbO₃/KTa₀.₂₅Nb₀.₇₅O₃ on KNbO₃(001)", "structure": "perovskite", "substrate": "KNbO₃", "face": "(001)", "method": {"program": "dft", "version": "0.2.0 for most permittivities and relaxations of superlattices", "settings": "PAW at 520 eV. Each layer is relaxed in r²SCAN as a strained bulk crystal. Its band edges are those of a dielectric-dependent hybrid, which is PBE0 with its share of exact exchange set once to the inverse of the layer's electronic permittivity in r²SCAN. r²SCAN adds the shifts from a finer k-mesh and from spin–orbit coupling. The potentials at the atoms of an r²SCAN superlattice line up the two layers, whose middles are held while the interfaces relax, and the barriers are the mean of its two interfaces'."}, "check_against_measurements": {"summary": "The barrier for holes was compared with five measured junctions (Schafranek et al., 2011; Treske et al., 2015; Baniecki et al., 2017; Kim et al., 2019; Hoffmann et al., 2026), which are too few for a verdict. Two of the five are photoemission values that their authors think 0.3 and 0.4 eV too small, and two more junctions were left out since laboratories disagree. Its mean error was 0.58 eV in a value, more than the measured values' mean size of 0.34 eV, and 0.43 eV in a change between two junctions, which beats predicting no change (0.73 eV) only through one of the five. Two barriers calculated as 1.1 eV were measured as 0.16 and 0.30 eV, and one calculated as −0.54 eV as 0.15 eV. HSE06, which hadn't been chosen beforehand, did better on the same five, with 0.37 eV in a value and 0.16 eV in a change. The barrier for electrons did worse than predicting no change, with a mean error of 1.2 eV on six junctions, whose values were derived from valence offsets and gaps, or from tunnelling fits that their authors call underestimates (Kim et al., 2017 and 2019; Cho et al., 2021). Alloys and the gaps are unchecked.", "properties": {"barrier for holes": {"bar": "missed, with too few cases, an error in a change of 0.43 eV, against a bar of 0.35 and 0.73 for predicting no change, and an error in a value of 0.58 eV, against a bar of 0.17", "least_change_taken_as_resolved": "0.75 eV"}}, "failed": {"barrier for electrons": "an error in a change of 0.83 eV, against a bar of 0.13 and 0.27 for predicting no change"}}, "warnings": "An alloy is one small ordered cell, the interfaces are undoped, and the atoms don't vibrate. Whether a layer could be grown, or would relax its strain, separate or take another structure, is untested. Each bulk layer keeps a centre of inversion, so a ferroelectric is calculated unpolarised. The superlattice's free planes can polarise. In five junctions with a titanate, barring their moves in the plane changed the r²SCAN line-up by up to 0.05 eV. Relaxed in the DFT code's r²SCAN, eleven alloys' lattice constants lay from 0.1% below to 0.8% above the interpolated ones, so an alloy's strains can be out by that much. Two B cations in equal amounts are in rock-salt order, whose gap may be far from a random alloy's. The layers share an AO plane at one interface and a BO₂ plane at the other, and the barriers are the mean of the two. Those planes leave no charge even where the cations' valences differ, so any electron gas is left out.", "definitions": "The barrier for electrons is the second layer's conduction edge less the first's, and that for holes is the first's valence edge less the second's. Of the four methods, the last is the result, and the only one that the check against measurements speaks of. The substrate only sets the lattice in the plane. Strain is positive under tension, against a lattice that in an alloy is interpolated linearly between calculated ones.", "barriers_from_the_first_layer_into_the_second_eV": {"r²SCAN": {"electrons": 0.038, "holes": 0.004}, "HSE06": {"electrons": 0.046, "holes": 0.003}, "dielectric-dependent hybrid": {"electrons": 0.063, "holes": 0.043}, "that hybrid with spin–orbit coupling": {"electrons": 0.081, "holes": 0.044}}, "calculated_alignment": "between straddling and staggered, as one barrier is under 0.1 eV", "layers": [{"material": "KNbO₃", "is_an_ordered_model_of_an_alloy": false, "strains_along_the_cell_vectors_in_the_plane_percent": [0.0, 0.0], "principal_strains_in_the_plane_percent": [0.0, 0.0], "strain_along_the_growth_percent": 0.0, "mean_bonds_A": {"Nb–O": 1.998}, "mean_B_O_B_angles_degrees": {"in the plane": 180.0, "across the plane": 180.0}, "electronic_permittivity_r2scan": 5.73, "share_of_exact_exchange": 0.174, "orbitals_of_the_edges_r2scan": {"valence": {"O 2p": 1.0}, "conduction": {"Nb 4d": 1.0}}, "gap_eV": {"r²SCAN": 1.947, "HSE06": 2.828, "dielectric-dependent hybrid": 2.934, "that hybrid with spin–orbit coupling": 2.889}, "structure_before_relaxing_A": {"symbols": ["O", "O", "O", "O", "O", "O", "O", "O", "O", "O", "O", "O", "Nb", "Nb", "Nb", "Nb", "K", "K", "K", "K"], "cell": [[5.652, 0.0, 0.0], [0.0, 5.652, 0.0], [0.0, 0.0, 7.992]], "positions": [[1.2717, 1.5543, -0.199828], [4.0977, 1.2717, 0.199828], [1.5543, 4.3803, -0.199828], [4.3803, 4.0977, 0.199828], [0.28256, 0.0, 1.998], [2.54344, 2.826, 1.998], [1.2717, 1.5543, 4.195828], [4.0977, 1.2717, 3.796172], [1.5543, 4.3803, 4.195828], [4.3803, 4.0977, 3.796172], [-0.28256, 0.0, 5.994], [3.10856, 2.826, 5.994], [0.0, 0.0, 0.0], [2.826, 2.826, 0.0], [0.0, 0.0, 3.996], [2.826, 2.826, 3.996], [2.826, 0.0, 1.998], [0.0, 2.826, 1.998], [2.826, 0.0, 5.994], [0.0, 2.826, 5.994]]}, "structure_after_relaxing_A": {"symbols": ["O", "O", "O", "O", "O", "O", "O", "O", "O", "O", "O", "O", "Nb", "Nb", "Nb", "Nb", "K", "K", "K", "K"], "cell": [[5.652, 0.0, 0.0], [0.0, 5.652, 0.0], [0.0, 0.0, 7.992261]], "positions": [[1.413109, 1.412932, 7.992041], [4.239109, 1.413068, 0.00022], [1.412891, 4.238932, 7.992041], [4.238891, 4.239068, 0.00022], [-0.000508, -0.000347, 1.998065], [2.826508, 2.825653, 1.998065], [1.413109, 1.412932, 3.99635], [4.239109, 1.413068, 3.99591], [1.412891, 4.238932, 3.99635], [4.238891, 4.239068, 3.99591], [5.652508, 0.000347, 5.994196], [2.825492, 2.826347, 5.994196], [0.0, -0.0, 0.0], [2.826, 2.826, 0.0], [0.0, -0.0, 3.99613], [2.826, 2.826, 3.99613], [2.825328, -0.000307, 1.998065], [0.000672, 2.825693, 1.998065], [2.826672, 0.000307, 5.994196], [-0.000672, 2.826307, 5.994196]]}}, {"material": "KTa₀.₂₅Nb₀.₇₅O₃", "is_an_ordered_model_of_an_alloy": true, "strains_along_the_cell_vectors_in_the_plane_percent": [0.05, 0.05], "principal_strains_in_the_plane_percent": [0.05, 0.05], "strain_along_the_growth_percent": -0.02, "mean_bonds_A": {"Ta–O": 1.996, "Nb–O": 1.998}, "mean_B_O_B_angles_degrees": {"in the plane": 180.0, "across the plane": 180.0}, "electronic_permittivity_r2scan": 5.52, "share_of_exact_exchange": 0.181, "orbitals_of_the_edges_r2scan": {"valence": {"O 2p": 1.0}, "conduction": {"Ta 5d": 0.015, "Nb 4d": 0.985}}, "gap_eV": {"r²SCAN": 1.989, "HSE06": 2.877, "dielectric-dependent hybrid": 3.039, "that hybrid with spin–orbit coupling": 3.015}, "structure_before_relaxing_A": {"symbols": ["O", "O", "O", "O", "O", "O", "O", "O", "O", "O", "O", "O", "Ta", "Nb", "Nb", "Nb", "K", "K", "K", "K"], "cell": [[5.652, 0.0, 0.0], [0.0, 5.652, 0.0], [0.0, 0.0, 7.986455]], "positions": [[1.2717, 1.5543, -0.199659], [4.0977, 1.2717, 0.199659], [1.5543, 4.3803, -0.199659], [4.3803, 4.0977, 0.199659], [0.282604, 0.0, 1.996614], [2.543396, 2.826, 1.996614], [1.2717, 1.5543, 4.192886], [4.0977, 1.2717, 3.793569], [1.5543, 4.3803, 4.192886], [4.3803, 4.0977, 3.793569], [-0.282604, 0.0, 5.989842], [3.108604, 2.826, 5.989842], [0.0, 0.0, 0.0], [2.826, 2.826, 0.0], [0.0, 0.0, 3.993228], [2.826, 2.826, 3.993228], [2.826, 0.0, 1.996614], [0.0, 2.826, 1.996614], [2.826, 0.0, 5.989842], [0.0, 2.826, 5.989842]]}, "structure_after_relaxing_A": {"symbols": ["O", "O", "O", "O", "O", "O", "O", "O", "O", "O", "O", "O", "Ta", "Nb", "Nb", "Nb", "K", "K", "K", "K"], "cell": [[5.652, 0.0, 0.0], [0.0, 5.652, 0.0], [4.2e-05, 3.7e-05, 7.987753]], "positions": [[1.41176, 1.411798, 7.987673], [4.240245, 1.411707, 7.1e-05], [1.411797, 4.240329, 7.987682], [4.240282, 4.240238, 8e-05], [0.000136, 4.8e-05, 1.995513], [2.825917, 2.826077, 1.996809], [1.412945, 1.412951, 3.993962], [4.239079, 1.41294, 3.993797], [1.412963, 4.239097, 3.993956], [4.239097, 4.239086, 3.993791], [5.651906, -1.1e-05, 5.99224], [2.826125, 2.82596, 5.990944], [0.0, 0.0, -0.0], [2.826, 2.826, -0.0], [2.1e-05, 1.8e-05, 3.993876], [2.826021, 2.826018, 3.993876], [2.826024, 7.1e-05, 2.000531], [2.5e-05, 2.826039, 2.000541], [2.826019, -3.4e-05, 5.987222], [1.7e-05, 2.825998, 5.987212]]}}], "superlattice": {"thicknesses_A": {"KNbO₃": 22.0, "KTa₀.₂₅Nb₀.₇₅O₃": 26.0}, "atoms_held": [1, 3, 6, 8, 11, 14, 17, 20, 23, 26, 29, 31, 34, 36, 39, 42, 45, 48, 51, 53, 56, 59, 63, 66, 70, 73, 76, 79, 82, 85, 89, 92, 95, 98, 102, 105, 108, 111, 115, 118], "structure_before_relaxing_A": {"symbols": ["O", "O", "O", "O", "O", "O", "O", "O", "O", "O", "O", "O", "O", "O", "O", "O", "O", "O", "O", "O", "O", "O", "O", "O", "O", "O", "O", "O", "O", "O", "O", "O", "O", "Nb", "Nb", "Nb", "Nb", "Nb", "Nb", "Nb", "Nb", "Nb", "Nb", "Nb", "K", "K", "K", "K", "K", "K", "K", "K", "K", "K", "K", "O", "O", "O", "O", "O", "O", "O", "O", "O", "O", "O", "O", "O", "O", "O", "O", "O", "O", "O", "O", "O", "O", "O", "O", "O", "O", "O", "O", "O", "O", "O", "O", "O", "O", "O", "O", "O", "O", "O", "Ta", "Ta", "Ta", "Nb", "Nb", "Nb", "Nb", "Nb", "Nb", "Nb", "Nb", "Nb", "Nb", "K", "K", "K", "K", "K", "K", "K", "K", "K", "K", "K", "K", "K"], "cell": [[5.652, 0.0, 0.0], [0.0, 5.652, 0.0], [0.000136, 0.00012, 47.938915]], "positions": [[1.413246, 1.413052, 47.938695], [1.413109, 1.412932, 7.992041], [1.413109, 1.412932, 15.984302], [4.239109, 1.413068, 7.992481], [4.239109, 1.413068, 15.984742], [1.413027, 4.239052, 47.938695], [1.412891, 4.238932, 7.992041], [1.412891, 4.238932, 15.984302], [4.238891, 4.239068, 7.992481], [4.238891, 4.239068, 15.984742], [5.651492, 5.651653, 1.998065], [5.651492, 5.651653, 9.990326], [5.651492, 5.651653, 17.982587], [2.826508, 2.825653, 1.998065], [2.826508, 2.825653, 9.990326], [2.826508, 2.825653, 17.982587], [1.413109, 1.412932, 3.99635], [1.413109, 1.412932, 11.988611], [1.413109, 1.412932, 19.980872], [4.239109, 1.413068, 3.99591], [4.239109, 1.413068, 11.988171], [4.239109, 1.413068, 19.980432], [1.412891, 4.238932, 3.99635], [1.412891, 4.238932, 11.988611], [1.412891, 4.238932, 19.980872], [4.238891, 4.239068, 3.99591], [4.238891, 4.239068, 11.988171], [4.238891, 4.239068, 19.980432], [0.000508, 0.000347, 5.994196], [0.000508, 0.000347, 13.986457], [2.825492, 2.826347, 5.994196], [2.825492, 2.826347, 13.986457], [2.825492, 2.826347, 21.978718], [-0.0, -0.0, 0.0], [5.652, 5.652, 7.992261], [5.652, 5.652, 15.984522], [2.826, 2.826, 7.992261], [2.826, 2.826, 15.984522], [5.652, 5.652, 3.99613], [5.652, 5.652, 11.988391], [5.652, 5.652, 19.980652], [2.826, 2.826, 3.99613], [2.826, 2.826, 11.988391], [2.826, 2.826, 19.980652], [2.825328, 5.651693, 1.998065], [2.825328, 5.651693, 9.990326], [2.825328, 5.651693, 17.982587], [0.000672, 2.825693, 1.998065], [0.000672, 2.825693, 9.990326], [0.000672, 2.825693, 17.982587], [2.826672, 0.000307, 5.994196], [2.826672, 0.000307, 13.986457], [5.651328, 2.826307, 5.994196], [5.651328, 2.826307, 13.986457], [5.651328, 2.826307, 21.978718], [1.411728, 1.41177, 23.975576], [1.41177, 1.411807, 31.963329], [1.411812, 1.411844, 39.951082], [4.240255, 1.411716, 23.975727], [4.240297, 1.411753, 31.96348], [4.240339, 1.41179, 39.951233], [4.240245, 1.411707, 7.1e-05], [1.411765, 4.240301, 23.975585], [1.411807, 4.240338, 31.963338], [1.411849, 4.240375, 39.951091], [4.240292, 4.240247, 23.975736], [4.240334, 4.240284, 31.963489], [4.240376, 4.240321, 39.951242], [4.240282, 4.240238, 8e-05], [0.000146, 5.652057, 25.971169], [0.000188, 9.4e-05, 33.958922], [0.00023, 0.000131, 41.946675], [2.825927, 2.826086, 25.972465], [2.825969, 2.826123, 33.960218], [2.826011, 2.82616, 41.947971], [1.412955, 1.41296, 27.969618], [1.412997, 1.412997, 35.957371], [1.413039, 1.413034, 43.945124], [4.239089, 1.412949, 27.969453], [4.239131, 1.412986, 35.957206], [4.239173, 1.413023, 43.944959], [1.412973, 4.239106, 27.969612], [1.413015, 4.239143, 35.957365], [1.413057, 4.23918, 43.945118], [4.239107, 4.239095, 27.969447], [4.239149, 4.239132, 35.9572], [4.239191, 4.239169, 43.944953], [5.651874, 5.651961, 21.980143], [5.651916, 5.651998, 29.967896], [5.651958, 5.652035, 37.955649], [5.652, 5.652072, 45.943402], [2.826135, 2.825969, 29.9666], [2.826177, 2.826006, 37.954353], [2.826219, 2.826043, 45.942106], [5.65201, 5.652009, 23.975656], [5.652052, 5.652046, 31.963409], [5.652094, 5.652083, 39.951162], [2.82601, 2.826009, 23.975656], [2.826052, 2.826046, 31.963409], [2.826094, 2.826083, 39.951162], [2.826, 2.826, 0.0], [5.652031, 5.652027, 27.969532], [5.652073, 5.652064, 35.957285], [5.652115, 5.652101, 43.945038], [2.826031, 2.826027, 27.969532], [2.826073, 2.826064, 35.957285], [2.826115, 2.826101, 43.945038], [2.826034, 8e-05, 25.976187], [2.826076, 0.000117, 33.96394], [2.826118, 0.000154, 41.951693], [5.652035, 2.826048, 25.976197], [5.652077, 2.826085, 33.96395], [0.000119, 2.826122, 41.951703], [2.825987, 5.651938, 21.975125], [2.826029, 5.651975, 29.962878], [2.826071, 5.652012, 37.950631], [2.826113, 5.652049, 45.938384], [5.652027, 2.826007, 29.962868], [5.652069, 2.826044, 37.950621], [5.652111, 2.826081, 45.938374]]}, "structure_after_relaxing_A": {"symbols": ["O", "O", "O", "O", "O", "O", "O", "O", "O", "O", "O", "O", "O", "O", "O", "O", "O", "O", "O", "O", "O", "O", "O", "O", "O", "O", "O", "O", "O", "O", "O", "O", "O", "Nb", "Nb", "Nb", "Nb", "Nb", "Nb", "Nb", "Nb", "Nb", "Nb", "Nb", "K", "K", "K", "K", "K", "K", "K", "K", "K", "K", "K", "O", "O", "O", "O", "O", "O", "O", "O", "O", "O", "O", "O", "O", "O", "O", "O", "O", "O", "O", "O", "O", "O", "O", "O", "O", "O", "O", "O", "O", "O", "O", "O", "O", "O", "O", "O", "O", "O", "O", "Ta", "Ta", "Ta", "Nb", "Nb", "Nb", "Nb", "Nb", "Nb", "Nb", "Nb", "Nb", "Nb", "K", "K", "K", "K", "K", "K", "K", "K", "K", "K", "K", "K", "K"], "cell": [[5.652, 0.0, 0.0], [0.0, 5.652, 0.0], [0.000136, 0.00012, 47.938915]], "positions": [[1.413247, 1.412998, 47.939256], [1.413109, 1.412932, 7.992041], [1.413098, 1.412882, 15.984767], [4.239109, 1.413068, 7.992481], [4.239189, 1.413022, 15.984341], [1.413028, 4.239106, 47.939256], [1.412891, 4.238932, 7.992041], [1.41288, 4.238982, 15.984767], [4.238891, 4.239068, 7.992481], [4.238971, 4.239114, 15.984341], [5.652071, 5.651653, 1.998455], [5.651492, 5.651653, 9.990326], [5.651975, 5.651653, 17.983719], [2.8259, 2.825653, 1.998687], [2.826508, 2.825653, 9.990326], [2.826037, 2.825653, 17.982178], [1.413104, 1.412967, 3.996384], [1.413109, 1.412932, 11.988611], [1.413212, 1.4128, 19.980199], [4.239051, 1.413083, 3.996467], [4.239109, 1.413068, 11.988171], [4.239159, 1.412975, 19.980353], [1.412886, 4.238897, 3.996384], [1.412891, 4.238932, 11.988611], [1.412994, 4.239064, 19.980199], [4.238833, 4.239053, 3.996467], [4.238891, 4.239068, 11.988171], [4.238941, 4.239161, 19.980353], [-0.000184, 0.000347, 5.994306], [0.000508, 0.000347, 13.986457], [2.826157, 2.826347, 5.994502], [2.825492, 2.826347, 13.986457], [2.826215, 2.826347, 21.977834], [-0.001167, 0.0, 1e-05], [5.652, 5.652, 7.992261], [5.652069, 5.652, 15.984796], [2.826, 2.826, 7.992261], [2.825995, 2.826, 15.984335], [5.65197, 5.652, 3.996105], [5.652, 5.652, 11.988391], [5.652039, 5.652, 19.981887], [2.825979, 2.826, 3.996635], [2.826, 2.826, 11.988391], [2.826106, 2.826, 19.980028], [2.825833, 5.651693, 1.998407], [2.825328, 5.651693, 9.990326], [2.826008, 5.651693, 17.982337], [-2.6e-05, 2.825693, 1.998441], [0.000672, 2.825693, 9.990326], [0.000111, 2.825693, 17.982346], [2.826063, 0.000307, 5.994293], [2.826672, 0.000307, 13.986457], [5.651908, 2.826307, 5.994294], [5.651328, 2.826307, 13.986457], [5.652033, 2.826307, 21.976053], [1.411834, 1.411918, 23.975424], [1.41177, 1.411807, 31.963329], [1.411903, 1.41194, 39.951009], [4.240339, 1.411893, 23.975503], [4.240297, 1.411753, 31.96348], [4.240256, 1.411882, 39.951058], [4.239116, 1.412922, 0.000336], [1.411871, 4.240153, 23.975433], [1.411807, 4.240338, 31.963338], [1.41194, 4.240279, 39.951018], [4.240376, 4.24007, 23.975512], [4.240334, 4.240284, 31.963489], [4.240293, 4.240229, 39.951067], [4.239153, 4.239023, 0.000345], [0.000153, 5.652057, 25.971108], [0.000188, 9.4e-05, 33.958922], [0.000146, 0.000131, 41.945085], [2.825961, 2.826086, 25.972132], [2.825969, 2.826123, 33.960218], [2.826112, 2.82616, 41.948272], [1.412999, 1.412953, 27.969479], [1.412997, 1.412997, 35.957371], [1.41303, 1.413054, 43.945306], [4.239146, 1.412949, 27.96938], [4.239131, 1.412986, 35.957206], [4.239161, 1.413014, 43.945239], [1.413017, 4.239113, 27.969473], [1.413015, 4.239143, 35.957365], [1.413048, 4.23916, 43.9453], [4.239164, 4.239095, 27.969374], [4.239149, 4.239132, 35.9572], [4.239179, 4.239178, 43.945233], [5.652057, 5.651961, 21.980952], [5.651974, 5.651998, 29.96797], [5.651958, 5.652035, 37.955649], [5.652028, 5.652072, 45.940774], [2.826144, 2.825969, 29.966514], [2.826177, 2.826006, 37.954353], [2.826186, 2.826043, 45.942348], [5.652156, 5.652009, 23.975505], [5.652052, 5.652046, 31.963409], [5.652095, 5.652083, 39.950403], [2.826073, 2.826009, 23.974916], [2.826052, 2.826046, 31.963409], [2.826102, 2.826083, 39.951107], [2.824954, 2.826, 0.001178], [5.652077, 5.652027, 27.969409], [5.652073, 5.652064, 35.957285], [5.652117, 5.652101, 43.943143], [2.826079, 2.826027, 27.969235], [2.826073, 2.826064, 35.957285], [2.826121, 2.826101, 43.945316], [2.826103, 8e-05, 25.975548], [2.826076, 0.000117, 33.96394], [2.826108, 0.000154, 41.951318], [5.652085, 2.826048, 25.97555], [5.652077, 2.826085, 33.96395], [5.652117, 2.826122, 41.951316], [2.826053, 5.651938, 21.974799], [2.826058, 5.651975, 29.963113], [2.826071, 5.652012, 37.950631], [2.825969, 5.652049, 45.941512], [5.652028, 2.826007, 29.963107], [5.652069, 2.826044, 37.950621], [5.652011, 2.826081, 45.941476]]}}, "run_times": ["r²SCAN relaxation of a strained layer in the DFT code, 4 runs (20 atoms): 16 to 40 s each on 16 vCPUs (AMD EPYC, Intel Xeon).", "r²SCAN bands and permittivity of a strained layer in the DFT code, 2 runs (20 atoms): 78 to 117 s each on 16 vCPUs (AMD EPYC, Intel Xeon).", "r²SCAN, HSE06, dielectric-dependent hybrid and spin–orbit levels of a strained layer in the DFT code, 2 runs (20 atoms): 92 to 115 s each on 16 vCPUs (AMD EPYC).", "r²SCAN relaxation of the superlattice (120 atoms): 123 s on 16 vCPUs (AMD EPYC)."]}